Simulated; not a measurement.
{"formula": "Sc6MoO12", "space_group": "R-3", "property": "point defect", "of": {"defect": "C on O's site", "site": ["O", "18f", 0.0251, 0.185, 0.8798]}, "method": {"name": "r²SCAN supercell at one k-point, searched from several starting structures in PBEsol, corrected for its size, and set against HSE06's band edges", "program": "VASP 6.6.1, with our DFT code for the band edges and the permittivity, and pydefect 0.10.1 for the correction", "known_error": "Twenty-four acceptors' levels were 0.26 eV from measured ones on average, and mostly too deep; formation energies were 0.5 eV off for Schottky and Frenkel pairs, nearly all in halides, and a like calculation of neutral oxygen vacancies was 0.8 eV off."}, "notes": ["The remaining notes are on the crystal's structure and ground state.", "The gap in r²SCAN is typically 20 to 30% too narrow, by our tests."], "caution": "Some of these results are doubtful; see the notes after them.", "values": {"stable_charges": null, "transition_levels": null, "formation_energy_with_fermi_level_at_valence_band_top_eV": null, "formation_energy_with_fermi_level_in_mid_gap_eV": null}, "structure": {"cell": {"a": 9.228, "c": 8.729}, "sites": [["Sc", "18f", 0.0336, 0.2504, 0.6391], ["Mo", "3a", 0, 0, 0], ["O", "18f", 0.0251, 0.185, 0.8798], ["O", "18f", 0.0245, 0.217, 0.3946]], "relaxed_in": "r²SCAN", "starting_structure": "a calculated one from the Alexandria database"}, "ground_state": {"method": "r²SCAN", "program": "our DFT code", "energy_above_hull_meV_per_atom": 9, "magnetic_order": "none"}, "notes_on_the_results": {"notes": ["Charges from +4 to −2 were calculated, in a supercell of 114 atoms whose images lie 11.0 Å apart. There, at one mean-value k-point, away from Γ, VASP relaxed 24 defect structures with PBEsol, and then, with r²SCAN, the best at each charge that the defect held. A relaxation stops, often at its first step in the second functional, once it is predicted to gain under 4 meV more in the first or 8 meV in the second, and that gain is counted. One that runs out of steps may have up to 50 meV left. The size correction (after Kumagai and Oba) uses a static permittivity of 26 to 48 by axis. Of two sites it is on the one that is lowest at a charge of −2, by 2.96 eV in PBEsol. Its other charges were started only there, and on another site its levels may differ.", "The band edges are HSE06's, by our DFT code, 3.8 eV apart. Aligned by the mean electrostatic potential, HSE06's valence-band top lies 0.66 eV below r²SCAN's, and its conduction-band bottom 0.33 eV above r²SCAN's, whose gap is 2.81 eV with the supercell's settings. Unless it is said below, a deep level stays put while those edges move, so its depth changes by that edge's shift.", "The defect's levels aren't settled, since at a charge of 0 a run didn't finish or didn't settle.", "The study goes on without counting those runs of the defect, so none of the numbers below is settled. As the Fermi level rises through the gap, the defect's charge goes from +4 to 0, then −2. (+4/0) lies 2.67 eV above the valence-band top and 1.13 eV below the conduction-band bottom. It takes more than one electron at once (negative U), and there the charge +3 lies 0.08 eV higher, +2 lies 0.22 eV higher and +1 lies 0.36 eV higher. (0/−2) lies 2.99 eV above the valence-band top and 0.81 eV below the conduction-band bottom. It takes more than one electron at once (negative U), and there the charge −1 lies 0.88 eV higher.", "At a charge of −2, it has 1 Mo at 1.74 Å and 2 Sc at 2.22 to 2.32 Å, where O had 1 Mo at 1.92 Å and 2 Sc at 2.18 to 2.21 Å. At a charge of 0, it has 1 O at 1.32 Å, 1 Mo at 1.83 Å and 1 Sc at 2.34 Å, where O had 1 Mo at 1.92 Å and 2 Sc at 2.18 to 2.21 Å (of which 1 Sc is now 2.59 Å away), and lies 0.6 Å off the site, and one O atom has moved 1.0 Å towards the defect's site. At a charge of +4, it has 2 O at 1.30 Å, where O had 1 Mo at 1.92 Å and 2 Sc at 2.18 to 2.21 Å (of which 2 Sc are now 2.47 to 3.29 Å away and 1 Mo is now 2.18 Å away), and lies 1.0 Å off the site, and one O atom has moved 1.9 Å towards the defect's site.", "Formation energy, not settled: 1.20 eV with the Fermi level in mid-gap (−6.40 eV at the valence-band top and 2.68 eV at the conduction-band bottom), under the conditions of growth that favour the defect most, with chemical potentials, counted from the elements at 0 K, of 0.00 eV for C and −2.36 eV for O, in equilibrium with elemental C, solid Sc₂O₃ from the Materials Project, solid Sc₂Mo₃O₁₂ from the Materials Project and solid MoO₂ from the Materials Project. Where the energy is below zero, the defect would form until it had moved the Fermi level. These energies put the crystal 9 meV per atom above its competing phases of other formulas, which is within the functional's error, so it is taken as level with them, which narrows the chemical potentials' range or fixes them.", "At a charge of 0 the defect can capture a hole from the valence-band top, which frees 2.32 eV. Its luminescence isn't settled, since its levels aren't, so these numbers are only for information. The atoms then move, by 2.3 amu^½ Å in mass-weighted distance, and give 1.05 eV to phonons, so the emission peaks at 1.27 eV. Of that relaxation, 0.30 eV is the correction for the cell's size, mostly for the ions' polarisation beyond it. The motion and its forces are only those within the cell. By the forces that set off that motion, the phonons' mean energy is 83 meV, and so the Huang–Rhys factor is 13. That makes the band 0.70 eV wide at half its height in the cold, and 0.73 eV at 300 K. The two states' parabolas cross 0.38 eV up, which is the classical barrier to capture without light. Any error in HSE06's gap passes into these energies. This capture is at the level (+1/0), 2.32 eV above the valence-band top and 1.48 eV below the conduction-band bottom. That isn't among the levels above, since the state at a charge of +1 misses being stable by 0.36 eV where it comes nearest. In that state, with one unpaired electron and 52% of the atoms' spin on one Mo and one C, it has 1 O at 1.27 Å and 1 Mo at 1.92 Å, where O had 1 Mo at 1.92 Å and 2 Sc at 2.18 to 2.21 Å (of which 2 Sc are now 2.38 to 2.64 Å away), and lies 0.5 Å off the site, and one O atom has moved 1.1 Å towards the defect's site.", "At a charge of 0 at least one starting structure didn't settle, or rearranged the whole cell, and is left out.", "No charge more positive than +4 was calculated, though it may reach one, so a level may be missing, and the formation energy too high. Only the nearest neighbours are listed, so longer bonds may be left out."]}, "run_times": {"this_property": ["Our DFT code, r²SCAN single point (19 atoms, 54 k-points): 12 s on 4 vCPUs (Intel Xeon 6975P-C).", "Our DFT code, HSE06 single point with band energies (19 atoms, 54 k-points, bands at 6 k-points): 1.7 min on 16 vCPUs (AMD EPYC).", "Our DFT code, r²SCAN single point with band energies (19 atoms, 100 k-points, bands at 4 k-points): 14 s on 4 vCPUs (Intel Xeon Platinum 8488C).", "Our DFT code, r²SCAN DFPT Γ-point phonons, permittivity and Born charges with their ground state (19 atoms, 81 k-points, further k-points of its own for the field's response): 41 s on 16 vCPUs (AMD EPYC).", "pydefect, finite-size charge corrections, 28 runs: 2 to 4 s each on 4 vCPUs, summing to 67 s.", "Its runs, timed or not, include those on the perfect crystal, and any on an element, but not those behind its hull of competing phases."]}}